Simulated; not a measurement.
{"material": "amorphous La₉₀Al₁₀ oxynitride with 20% N", "family": "amorphous high-κ oxides", "design": {"base": "La", "second": "Al", "second_percent": 10, "third": null, "third_percent": 0, "fourth": null, "fourth_percent": 0, "nitrogen": 20}, "nominal_atomic_percent": {"Al": 4.23, "La": 38.08, "N": 11.54, "O": 46.15}, "method": "The learned potential PET-MAD-S 1.6 cooled 6 melts of about 98 atoms (starting temperature 3600 to 4100 K) at 78 to 91 K/ps, with its pressure corrected to DFT's, to 45% of their starting temperature, and then to 300 K in a few ps. r²SCAN+rVV10 then relaxed each glass's atoms and volume at 0 K. Springs kept the hot anions from pairing. So fast a quench leaves more disorder than a real glass has, and the composition may really crystallise or unmix. VASP then calculated the cells in r²SCAN+rVV10 at one k-point, without spin. A cell counts as relaxed if no force is over 0.15 eV/Å. A learned potential proposes how the ions follow a strain or a field, and directions in which it slides are pinned. That can leave one cell's modulus a fifth too high. The moduli are Voigt's averages, an upper bound. Neighbours are counted within 1.32 times the cation's usual distance to its three nearest anions, and their means are over the cations. The mean bond length averages each kind of bond's median. The formation energy is from the elements' crystals and molecules, whose runs had their own cutoff and k-meshes, with no correction. The electrons' responses are plain r²SCAN's. The spectrum is of independent electrons on a finer mesh, with the empty bands raised by HSE06's shift. Tauc's line is fitted where α is 30,000 to 200,000 per cm, and no gap is given where it ends well below the cells' lowest transitions. The index is at 633 nm, from ε∞ in a finite field, with that spectrum's dispersion.", "check_against_measurements": {"summary": "Against measurements on dense films and bulk glasses of oxides and oxynitrides, this method's mean error, and its root-mean-square error in a change, were: density 1% low and 5% (45 cases); Young's modulus 18% low and 21% (29 cases); index 1% high and 3% (34 cases); dielectric constant κ 3% low and 37% (76 cases); Tauc gap 13% low and 23% (31 cases, and 1 with no value). Over amorphous materials of all sorts, they were 1% high and 2% for 50 bond lengths, and 1% high and 13% for 53 coordination numbers. No formation energy or thermal conductivity was compared.", "properties": {"density": {"bar": "met", "least_change_taken_as_resolved": "12%"}, "Young's modulus": {"bar": "missed, with an error in a change of 21% (23% among films), against a bar of 11% and 64% for predicting no change", "least_change_taken_as_resolved": "26%"}, "refractive index": {"bar": "missed, with an error in a change of 4.1% among films, against a bar of 3.5% and 19% for predicting no change", "least_change_taken_as_resolved": "7%"}, "dielectric constant κ": {"bar": "missed, with an error in a change of 37% (45% among films), against a bar of 15% and 90% for predicting no change", "least_change_taken_as_resolved": "57%"}, "Tauc gap": {"bar": "missed, with an error in a change of 23%, against a bar of 9% and 39% for predicting no change", "least_change_taken_as_resolved": "26%"}, "mean bond length": {"bar": "missed, with an error in a change of 2.7% among films, against a bar of 2% and 22% for predicting no change", "least_change_taken_as_resolved": "4%"}, "mean coordination number": {"bar": "missed, with an error in a change of 13% (15% among films), against a bar of 10% and 69% for predicting no change", "least_change_taken_as_resolved": "17%"}}}, "known_limit": "In the comparison with measurements, five of nine films with much La or Zr had a calculated κ of 1.6 to 1.8 times the measured one, though two of LaLuO₃ had a third too little. So a rise in κ that comes from adding either may not be real.", "density_g_per_cm3": {"mean": 6.003, "standard_error": 0.046, "cells": 6}, "youngs_modulus_gpa": {"mean": 75.098, "standard_error": 3.13, "cells": 6}, "refractive_index": {"mean": 2.21, "standard_error": 0.01, "cells": 4}, "static_dielectric_constant": {"mean": 26.012, "standard_error": 0.864, "cells": 4}, "tauc_gap_ev": {"mean": 3.321, "standard_error": 0.067, "cells": 4}, "mean_coordination": {"mean": 5.74, "standard_error": 0.082, "cells": 6}, "mean_bond_length_angstrom": {"mean": 2.419, "standard_error": 0.011, "cells": 6}, "formation_energy_ev_per_atom": {"mean": -3.121, "standard_error": 0.009, "cells": 6}, "reuss_lower_bound_on_youngs_modulus_gpa": 69.186, "neighbours": {"Al": {"N": {"number": 1.36, "median_distance_angstrom": 1.84}, "O": {"number": 2.64, "median_distance_angstrom": 1.791}}, "La": {"N": {"number": 1.227, "median_distance_angstrom": 2.477}, "O": {"number": 4.707, "median_distance_angstrom": 2.462}}, "N": {"Al": {"number": 0.5, "median_distance_angstrom": 1.84}, "La": {"number": 4.059, "median_distance_angstrom": 2.477}}, "O": {"Al": {"number": 0.242, "median_distance_angstrom": 1.791}, "La": {"number": 3.879, "median_distance_angstrom": 2.462}}}, "spectrum": {"note": "Near and below the gap it includes the defect states that so fast a quench leaves.", "photon_energy_ev": [2.3, 2.8, 3.3, 3.8, 4.3, 4.8, 5.3, 5.8, 6.3], "epsilon_2": [0.0, 0.007, 0.033, 0.38, 1.342, 2.211, 2.727, 3.434, 3.982]}, "notes_on_the_results": {"remarks": ["HSE06's highest filled and lowest empty levels at Γ, which may be a defect's, lie 3.40, 3.13, 3.17, 2.69 eV apart in the cells. It puts the six levels on each side of the gap 0.83 eV further apart, on average, than r²SCAN does.", "Tauc's line is fitted to the cells' mean r²SCAN spectrum of independent electrons, raised by that much, where α is 30,000 to 200,000 cm⁻¹. α first reaches 10,000 cm⁻¹ at 3.60 eV and 100,000 cm⁻¹ at 4.25 eV.", "The cells' own indices are 2.226, 2.190, 2.229, 2.196, and those cells' mean density is 5.959 g/cm³."]}, "run_times": ["melt and quench on the learned potential PET-MAD-S 1.6 (with VASP's single points, to correct its pressure), 6 runs (97 to 104 atoms): 5,110 to 9,620 s each on 4 vCPUs (AMD EPYC, Intel Xeon).", "r²SCAN+rVV10 relaxation in VASP, 6 runs (97 to 104 atoms): 504 to 3,760 s each on 16 vCPUs (AMD EPYC, Intel Xeon).", "r²SCAN response to a field in VASP, 4 runs (97 to 99 atoms): 2,138 to 5,522 s each on 16 vCPUs (AMD EPYC, Intel Xeon).", "r²SCAN+rVV10 force constants in VASP, 4 runs (97 to 99 atoms): 1,301 to 1,868 s each on 16 vCPUs (AMD EPYC, Intel Xeon).", "r²SCAN+rVV10 elastic constants in VASP, 6 runs (97 to 104 atoms): 2,280 to 5,053 s each on 16 vCPUs (AMD EPYC, Intel Xeon).", "HSE06 levels in VASP, 4 runs (97 to 99 atoms): 512 to 591 s each on 16 vCPUs (AMD EPYC, Intel Xeon).", "r²SCAN optical spectrum in VASP, 4 runs (97 to 99 atoms): 1,578 to 2,293 s each on 16 vCPUs (AMD EPYC).", "r²SCAN response to a field in VASP (again, by damped steps, as the Born charges had missed their sum rule) (97 atoms): 8,061 s on 16 vCPUs (AMD EPYC)."]}